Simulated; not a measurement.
{"formula": "La3ScMg", "space_group": "C2/m", "property": "magnetic ground state among collinear orders", "method": {"name": "r²SCAN", "program": "dft", "known_error": "On metals with no moment on V to Ni or in an f shell in our tests, it told rightly whether a magnet has a net moment or is an antiferromagnet in 4 of 7, gave moments to 7 of 18 that have no magnetic order, and made weak magnets' moments several times too large. Its competing phases and elements may have used any of our builds. Put on one zero, their energies agreed within 0.13 meV per atom in nine of ten, but about one magnetic run in fifty ended in another state."}, "notes": ["The moments are spins alone, and a site's is that within a sphere whose radius is about 0.4 of its atom's shortest bond.", "A label such as La1 counts that element's sites, in the structure's order.", "The polarisation is averaged over about 0.1 eV."], "caution": "Some of these results are doubtful; see the notes after them.", "structure": {"cell": {"a": 24.389, "b": 3.626, "c": 7.267, "beta": 98.92}, "sites": [["La", "4i", 0.0057, 0, 0.2714], ["La", "4i", 0.2025, 0, 0.3399], ["La", "4i", 0.4016, 0, 0.9516], ["Sc", "4i", 0.2018, 0, 0.8614], ["Mg", "4i", 0.3918, 0, 0.428]], "relaxed_in": "r²SCAN", "starting_structure": "a calculated one from the Alexandria database"}, "values": {"magnetic_order": "ferromagnetic", "kind_of_order_is_decided_in_this_method": false, "net_moment_μB_per_formula_unit": 0.2, "magnetisation_T": 0.015, "site_moments_μB": {"La1": -0.08, "Sc": 0.25}, "spin_polarisation_at_fermi_level_percent": 9, "list_of_orders": [{"order": "parallel spins", "energy_meV_per_magnetic_atom": 0}, {"order": "spins opposed in none of the Sc–Sc pairs at 3.38 Å, none at 6.14 Å, all at 6.34 Å and none at 10.35 Å (0.4 μB on Sc)", "energy_meV_per_magnetic_atom": 2.3}, {"order": "spins opposed in none of the Sc–Sc pairs at 3.38 Å, none at 6.14 Å, none at 6.34 Å and all at 10.35 Å", "energy_meV_per_magnetic_atom": 2.9}, {"order": "spins opposed in none of the Sc–Sc pairs at 3.38 Å, none at 6.14 Å, all at 6.34 Å and all at 10.35 Å (0.4 μB on Sc)", "energy_meV_per_magnetic_atom": 3.4}]}, "ground_state": {"method": "r²SCAN", "program": "dft", "energy_above_hull_meV_per_atom": 100}, "notes_on_the_results": {"notes": ["By their coarse meshes of k-points, the list's energies can be several meV off.", "Started from a learned potential's guess instead, DFT relaxes the crystal into another form, with space group C2/m and 32.25 Å³ per atom, which is 38 meV per atom lower, and which the energy above the hull doesn't count. That form is ferromagnetic, with moments of up to 0.44 μB within atomic spheres.", "The magnetic order is undecided, since the lowest states are too close to rank with confidence. The values are for one of them. DFT often gives a metal weak moments that the real one lacks, so this one's may not be real.", "This is the lowest state found from 14 collinear starts. The list's distances and energies, per Sc, are from rougher runs with fewer k-points, on the structure relaxed from parallel spins. With the full k-points, and relaxed only where that promised a gain, the best other state (spins opposed in none of the pairs at 3.38 Å, none at 6.14 Å, none at 6.34 Å and all at 10.35 Å) lies 1.6 meV per Sc higher. The list leaves out further states, from +13.9 up."]}}